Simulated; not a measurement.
{"material": "amorphous Ge₂₅Sb₁₈Se₅₇", "nominal_atomic_percent": {"Ge": 25.0, "Sb": 18.0, "Se": 57.0}, "how_its_cells_were_made": "A learned potential (a NEP) cooled 6 melts of about 100 atoms (starting temperature 1200 K) at 0.7 K/ps, under 0.3 GPa, and another, PET-MAD, annealed them. VASP, in r²SCAN+rVV10 without spin, then relaxed each glass's atoms and volume at 0 K. The melts were cooled under a load, which was chosen to bring six trial glasses near their measured densities. So fast a quench leaves more disorder than a real glass has, and the composition may really crystallise or unmix.", "cell": "Number 1 of 6. One cell's values scatter about the glass's.", "atoms_in_the_cell": {"Ge": 25, "Sb": 18, "Se": 57}, "structure": {"method": "A learned potential's quench, last relaxed in r²SCAN+rVV10 by our DFT code.", "cubic_cell_side_angstrom": 14.272, "positions_angstrom": {"Ge": [[7.97, 3.68, 12.91], [5.48, 12.62, 8.57], [4.45, 3.76, 11.66], [13.32, 12.61, 3.68], [2.28, 0.86, 3.91], [3.61, 13.52, 5.34], [5.43, 2.91, 3.6], [13.64, 3.79, 8.44], [1.17, 8.66, 1.43], [11.31, 3.69, 5.89], [14.08, 7.41, 7.96], [10.0, 13.25, 2.2], [4.12, 9.29, 2.02], [0.04, 4.6, 5.65], [0.66, 0.74, 6.9], [5.9, 0.4, 11.16], [2.38, 10.38, 12.32], [0.08, 7.75, 4.62], [9.26, 13.54, 7.49], [1.7, 12.06, 1.27], [10.22, 6.79, 14.14], [10.21, 1.27, 4.28], [10.61, 11.55, 10.58], [10.91, 11.67, 6.86], [5.81, 4.64, 9.82]], "Sb": [[7.65, 7.87, 8.62], [14.04, 0.84, 2.87], [3.42, 7.89, 8.03], [8.61, 5.31, 7.55], [1.25, 10.87, 9.28], [7.51, 10.17, 5.76], [10.31, 10.44, 13.78], [6.36, 11.8, 3.61], [6.4, 0.29, 0.7], [4.0, 5.55, 4.96], [3.02, 5.93, 0.09], [11.06, 3.91, 10.88], [13.39, 5.49, 1.29], [4.37, 1.74, 7.75], [9.83, 7.88, 10.6], [9.06, 5.08, 3.29], [0.49, 2.9, 12.22], [12.62, 0.4, 9.92]], "Se": [[0.41, 3.36, 0.51], [12.4, 1.54, 12.25], [10.08, 9.89, 5.5], [12.66, 6.75, 5.92], [11.81, 8.36, 13.34], [11.99, 11.9, 12.47], [3.6, 1.88, 2.24], [1.41, 5.38, 7.61], [2.15, 2.49, 5.74], [3.99, 11.67, 0.94], [8.85, 2.84, 5.38], [0.5, 10.51, 14.16], [13.16, 11.98, 6.0], [2.58, 13.53, 7.52], [3.95, 10.22, 8.96], [5.6, 7.05, 10.03], [5.28, 5.54, 2.8], [1.44, 12.55, 11.15], [5.64, 4.13, 13.64], [8.82, 6.66, 5.34], [7.64, 1.02, 12.69], [11.2, 2.31, 8.79], [13.28, 8.57, 2.71], [0.57, 6.98, 13.86], [4.87, 7.84, 5.87], [5.51, 12.39, 11.13], [7.34, 2.17, 2.11], [1.17, 8.98, 6.38], [0.77, 14.14, 0.65], [1.14, 11.47, 3.49], [9.88, 13.69, 9.97], [5.6, 0.57, 5.75], [6.61, 9.53, 2.46], [4.22, 11.26, 5.08], [11.55, 4.28, 3.46], [3.79, 1.48, 11.49], [1.46, 5.91, 3.79], [10.93, 5.85, 8.93], [8.28, 12.63, 0.73], [11.74, 10.41, 8.85], [9.56, 7.43, 2.01], [0.92, 8.86, 10.85], [13.57, 4.84, 10.82], [5.51, 4.21, 7.51], [11.68, 11.57, 2.2], [8.45, 6.73, 12.53], [7.8, 11.54, 8.05], [10.81, 1.21, 1.94], [4.16, 8.17, 13.94], [9.14, 13.44, 4.43], [2.59, 5.2, 11.81], [12.17, 1.31, 5.6], [8.75, 10.39, 11.57], [11.37, 4.73, 14.04], [6.63, 0.8, 8.95], [7.92, 3.75, 10.37], [0.74, 1.85, 9.19]]}}, "density": {"method": "The volume that VASP's r²SCAN+rVV10 gave after the learned potential's quench.", "known_error": "It was about 4% under the measured density in 32 chalcogenide glasses and films.", "g_per_cm3": 4.86}, "thermal_conductivity": {"method": "Calculated by the harmonic theory of Allen and Feldman, in r²SCAN+rVV10 without spin, by our plane-wave PAW DFT code. That relaxed the cell's atoms again at its volume, to 0.003 eV/Å, and found its force constants by perturbation theory, at 300 eV and Γ. They were interpolated to 4×4×4 wavevectors, with the long-ranged forces of the Born charges. A mode's diffusivity sums its couplings to the others by the heat flux, and we gave that sum's delta function a Gaussian's standard deviation of 0.37 meV, which is four spacings of the lower half of the modes. The modes have Bose–Einstein statistics, and the structure is frozen at every temperature. Anharmonicity, the long free paths of sound waves, any electrons' heat and a film's interfaces are left out.", "known_error": "It usually reads low, and it failed its check on changes. For about 35 chalcogenide glasses and films at room temperature, it gave a median of about 0.75 of the measured value, and 0.6 to 1.15 for eight in ten. Most bulk selenides read about 0.7, as did Ge₂Sb₂Te₅, the best-measured film, while one laboratory's films and two Te-rich glasses mostly read high. It followed the changes among bulk Ge–Ga–Se glasses, but among like tellurides it did worse than assuming none. Other temperatures are unchecked, and many such glasses soften or crystallise below 600 K.", "at_300_k_w_per_m_k": 0.167, "along_x_y_and_z_at_300_k_w_per_m_k": [0.15, 0.178, 0.172], "by_temperature_w_per_m_k": {"100 K": 0.15, "150 K": 0.159, "200 K": 0.163, "250 K": 0.165, "300 K": 0.167, "400 K": 0.168, "500 K": 0.168, "600 K": 0.169}}, "dielectric_response": {"method": "Perturbation theory in r²SCAN+rVV10 by our DFT code, on one shifted k-point, with the ions' part from the harmonic modes at Γ. One soft mode can dominate that part in a cell.", "known_error": "These weren't checked against measurements, and defect levels in a quenched cell's gap can inflate them. In 99 chalcogenide cells the electronic constant was a median 6% above that of a method in VASP, and the static one 9%. In this cell, the program warned that the k-points may be too few for this response.", "electronic_dielectric_constant": 9.61, "static_dielectric_constant": 21.8, "mean_born_charges_e": {"Ge": 2.27, "Sb": 2.88, "Se": -1.9}}, "run_times": ["r²SCAN+rVV10 relaxation, perturbation theory with a field and Allen–Feldman sums in our DFT code (100 atoms): 835 s on 16 vCPUs (AMD EPYC)."]}